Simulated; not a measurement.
{"formula": "Ti4V2C3As3", "space_group": "C2/c", "property": "plasma frequency and Fermi velocity", "method": {"name": "r²SCAN", "program": "The DFT code and BoltzTraP2 26.3.1", "known_error": "In our tests on 28 metals, its plasma frequencies missed the measured ones by 13% in the median and were mostly too high, most of all in the magnets Fe and FeSn, at 1.7 and 2.6 times the measured."}, "notes": ["BoltzTraP2 interpolated the bands from 4221 irreducible k-points. The sums over the Fermi surface are at 300 K, without spin–orbit coupling. The plasma frequency is Drude's, unscreened. All electrons are taken to have one mean free path λ, which isn't calculated. Correlations that make electrons heavier are left out."], "structure": {"cell": {"a": 9.513, "b": 5.518, "c": 12.063, "beta": 105.23}, "sites": [["Ti", "8f", 0.116, 0.0815, 0.0972], ["Ti", "8f", 0.2166, 0.0843, 0.4028], ["V", "8f", 0.0549, 0.4159, 0.9119], ["C", "4c", 0.25, 0.25, 0], ["C", "8f", 0.0824, 0.2528, 0.5001], ["As", "4e", 0, 0.9039, 0.25], ["As", "8f", 0.1604, 0.4225, 0.2501]], "relaxed_in": "r²SCAN", "starting_structure": "a calculated one from the Open Quantum Materials Database"}, "values": {"plasma_frequency_eV": 2.6, "rms_fermi_velocity_1e5_m_per_s": 2.52, "resistivity_times_mean_free_path_1e-16_ohm_m2": 19.6, "lowest_plasma_frequency_eV": 2.47, "highest_plasma_frequency_eV": 2.78, "resistivity_times_mean_free_path_along_best_axis_1e-16_ohm_m2": 18.2, "resistivity_times_mean_free_path_along_worst_axis_1e-16_ohm_m2": 20.8}, "ground_state": {"method": "r²SCAN", "program": "dft", "energy_above_hull_meV_per_atom": 8, "magnetic_order": "none"}, "notes_on_the_results": {"notes": ["The plasma frequency is 2.78 eV at 5° from the normal to the ab plane, 2.54 at 5° from a and 2.47 along b, with a root mean square of 2.60. On their own k-mesh, these sums have 0.52 states per eV and atom at the Fermi level.", "The resistivity times λ is 18.2 × 10⁻¹⁶ Ω m² at 5° from c, 20.1 at 5° from the normal to the bc plane and 20.8 along b, with a harmonic mean of 19.6."]}, "run_times": {"this_property": ["r²SCAN single point with band energies, 14 runs (24 atoms, 144 k-points): from 40 s (bands at 86 k-points) to 3.0 min (bands at 757 k-points) on 16 vCPUs (Intel Xeon), summing to 24 min.", "BoltzTraP2, band interpolation and Boltzmann transport, 4 runs (24 atoms, 13 bands): from 3 s (86 irreducible k-points) to 11 s (1,514 irreducible k-points) on 4 vCPUs (AMD EPYC), summing to 22 s.", "BoltzTraP2, band interpolation and Boltzmann transport (24 atoms, 13 bands, 4,221 irreducible k-points): 35 s on 32 vCPUs (AMD EPYC).", "Together these used 6.7 vCPU-hours."]}}